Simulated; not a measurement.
{"material": "amorphous SiO₂/largely crystalline HfO₂ with an oxide layer of 50% Al and 50% Ta, at 10.9×10¹⁴ cations/cm²", "family": "thinner and thicker dipole layers between amorphous silica and largely crystalline hafnia", "design": {"dopant": "Ta", "codopant": "Al", "share": 50, "cations": 12}, "added_cations_1e14_per_cm2": {"Al": 5.44, "Ta": 5.44}, "method": "Learned potentials made this structure. NEP89 quenched the two films, and PET-MAD relaxed them, and then, with every mass set to 25 u, melted the middle of the stack at 5000 K, held it at 3200 K for 4.5 ps, cooled it to 1400 K in 9 ps and then to 100 K, and relaxed it. r²SCAN at 500 eV (PAW, Γ point, dipole correction) then relaxed it for up to 12 steps, towards 0.12 eV/Å. Atoms tagged 0 stayed where the potentials put them, and those tagged 2 moved as one body. The undoped stacks' and crystalline oxides' values were calculated beforehand in the DFT code, with the same PAW files. A threshold shift is the vacuum step of a blank, which is the same stack with a layer of HfO₂, less this stack's. The blank's layer has as many cations as this one. What HSE06 adds to the blank is taken from a blank with eight. No cell was tested for whether bonds still join the silica to the hafnia.", "check_against_measurements": "At this dose the method failed its check. With La, Al and Y, mean shifts from the blank were 0.37 V off, where predicting no shift gives 0.29, though the three came out in the measured order. From the stack with no layer, which wasn't the check's zero, they were 0.20 V off. The measured values were interpolated or scaled from other doses, and the other elements and quantities are unchecked at this one. Measured with Al alone, in other stacks: +40 mV for each 10¹⁴/cm² (Suarez-Segovia et al., IEEE Electron Device Letters), and +0.12 V for 0.56 nm of its oxide (Zheng et al., IEEE Transactions on Electron Devices, 2022). Measured with Ta alone, in other stacks: about +0.1 V from a cap of unknown dose (Sato et al., VLSI Symposium 2008).", "limits": "There is no silicon channel, gate metal or fixed charge, and the layer was put at the interface by hand. The potentials have no explicit long-range electrostatics. PET-MAD's energies favour large dipoles more than r²SCAN's do, so it probably exaggerates differences between layers. The slab's free faces can set its gap. The melt's height is fixed by an assumed volume for each oxide, which the added thickness mostly repeats.", "note": "This is one small glass. Its step scatters from glass to glass by 0.6 to 1.2 V, depending on the layer, so only the mean of many is a prediction. A state's shares are as the DFT code divides it among the atoms, and another division would give other shares.", "zero_of_the_shifts": "The blank only adds HfO₂ to HfO₂, which should shift nothing, yet its vacuum step lies 0.41 ± 0.05 V from that of the stack with no layer, for an unknown cause. So the zero of these shifts is unsure by about that much, and those from the blank were mostly more negative than the measured ones.", "threshold_shift_of_all_cells_V": {"mean": 0.024, "standard_error": 0.073, "cells": 128, "mean_from_the_stack_with_no_layer": 0.434}, "r2SCAN": {"vacuum_step_hafnia_less_silica_eV": -3.379, "slab_gap_eV": 2.927, "highest_filled_state_shares": {"O": 0.97, "Si": 0.02, "Hf": 0.0, "Al": 0.0, "Ta": 0.01}, "lowest_empty_state_shares": {"O": 0.34, "Si": 0.0, "Hf": 0.11, "Al": 0.01, "Ta": 0.54}, "threshold_shift_V": 1.456, "largest_force_left_eV_per_angstrom": 0.073, "dopants": {"Al": {"effective_coordination_number": 4.34, "oxygen_bond_angstrom": 1.816, "share_of_its_oxygens_on_Si": 0.32, "share_of_its_oxygens_on_Hf": 0.28}, "Ta": {"effective_coordination_number": 4.75, "oxygen_bond_angstrom": 1.928, "share_of_its_oxygens_on_Si": 0.31, "share_of_its_oxygens_on_Hf": 0.19}}, "Si_O_Si_bridges": 41, "oxygens_on_one_Si": 14, "O_O_bonds": 0}, "structure_from_the_learned_potentials": {"cell_angstrom": [10.5, 10.5, 31.0], "elements": "O O O O O O Si O Si Si Si O O O O O Si Si Si O O O O O O Si Si Si O O O Si O O O O Si O O O O Si O O O O Si Si O O Si Si O O Si O O O O O Si Si Si Si O O O Si O O O Si O O Hf O O Hf Hf Hf O O O Hf O O O O Hf O O O Hf O O Hf O O O O Hf O Hf O O Hf O O O O O O Hf Hf Hf O Hf Hf O O O Hf Hf O Hf O O O Hf O Hf O O O O O O O O Hf Hf O O Hf O O Al O O O O O O O O Ta Al O Ta Ta O O Al O O O O O Al O Al O Ta Ta Al O O Ta O O", "tags": "010001100100101110101101100111011110100001101111011100001100000110101010222211121121122122122121222111221222211122111111122211121211212121222211111111111111111111111111111111111111", "positions_angstrom": [[2.609, 7.785, 8.536], [7.45, 4.378, 11.426], [5.663, 5.964, 8.753], [4.306, 8.141, 6.588], [8.296, 1.01, 6.425], [7.194, 10.295, 15.286], [8.06, 0.178, 11.304], [8.242, 5.737, 7.748], [5.286, 4.387, 8.687], [7.458, 2.922, 12.087], [10.488, 8.053, 6.702], [6.395, 3.799, 7.678], [3.372, 3.0, 11.983], [2.153, 3.563, 5.968], [5.183, 3.712, 10.135], [1.285, 9.852, 9.68], [2.075, 4.006, 11.989], [8.825, 5.439, 6.262], [1.293, 8.228, 9.381], [3.838, 4.085, 8.025], [4.739, 1.169, 10.459], [2.445, 5.532, 12.412], [0.274, 1.742, 6.258], [4.047, 7.856, 15.209], [5.514, 9.356, 13.442], [6.728, 1.001, 6.755], [0.624, 3.317, 6.502], [7.059, 9.394, 13.907], [7.887, 6.598, 10.048], [7.976, 1.785, 11.059], [6.477, 1.127, 8.383], [5.708, 0.257, 9.527], [7.889, 0.75, 17.825], [6.864, 10.032, 10.412], [5.902, 2.578, 12.408], [6.797, 8.0, 7.772], [0.411, 3.606, 9.686], [1.538, 8.068, 6.184], [9.853, 0.628, 8.452], [2.889, 5.972, 6.513], [6.051, 10.086, 6.331], [2.256, 7.115, 12.078], [0.426, 2.022, 10.189], [4.785, 4.361, 5.608], [7.441, 8.81, 17.376], [1.72, 4.182, 10.408], [4.748, 2.61, 11.248], [0.096, 0.465, 9.85], [9.567, 6.902, 5.964], [9.689, 4.557, 10.219], [6.938, 10.329, 16.857], [8.588, 5.481, 11.056], [9.976, 4.324, 5.932], [4.895, 9.647, 8.652], [7.15, 6.618, 8.565], [6.222, 2.207, 5.771], [7.677, 7.947, 14.119], [1.297, 7.395, 10.769], [7.487, 4.775, 5.499], [0.604, 3.731, 8.056], [3.409, 4.463, 6.491], [5.507, 8.925, 7.334], [6.265, 3.812, 6.057], [3.375, 3.506, 16.361], [3.716, 7.862, 11.905], [0.049, 7.833, 8.354], [2.802, 2.442, 15.353], [2.859, 7.511, 6.952], [9.022, 6.086, 12.494], [9.984, 9.557, 6.353], [7.898, 10.275, 12.839], [9.77, 0.587, 6.845], [8.834, 3.646, 23.487], [1.841, 8.897, 23.494], [7.084, 10.311, 23.972], [3.584, 1.251, 25.501], [0.136, 4.76, 21.862], [3.655, 0.739, 20.18], [1.835, 3.355, 21.416], [5.336, 2.398, 25.075], [7.009, 4.794, 21.802], [8.688, 2.136, 19.755], [3.589, 8.942, 25.452], [10.406, 0.914, 20.072], [5.516, 0.574, 17.18], [1.837, 6.175, 23.684], [7.087, 6.502, 25.496], [3.696, 7.556, 21.491], [7.086, 5.061, 23.971], [1.836, 3.648, 23.49], [1.81, 7.007, 19.945], [5.339, 3.644, 23.488], [3.585, 10.31, 23.976], [0.04, 7.474, 21.589], [8.836, 8.895, 23.49], [7.121, 6.064, 20.098], [0.087, 6.502, 25.499], [5.334, 0.924, 23.687], [7.086, 1.252, 25.497], [8.804, 4.81, 19.996], [0.064, 5.944, 20.128], [3.682, 2.237, 21.544], [8.835, 2.399, 25.072], [3.587, 3.693, 25.446], [7.194, 7.494, 21.614], [1.838, 7.646, 25.076], [1.836, 0.925, 23.686], [0.085, 1.253, 25.499], [3.588, 6.5, 25.497], [3.512, 10.059, 21.799], [9.436, 6.956, 15.88], [3.496, 4.791, 21.631], [0.086, 10.312, 23.975], [3.586, 5.061, 23.971], [8.89, 8.657, 21.398], [5.377, 10.088, 19.943], [5.284, 3.51, 21.286], [3.808, 6.351, 19.869], [6.958, 2.255, 21.536], [0.257, 10.014, 21.704], [2.923, 10.434, 13.987], [5.337, 7.647, 25.072], [1.836, 2.398, 25.074], [0.085, 8.943, 25.45], [5.46, 8.663, 21.384], [1.397, 4.308, 19.678], [10.489, 2.257, 21.556], [8.836, 0.922, 23.684], [1.831, 8.555, 21.366], [5.334, 8.896, 23.488], [7.097, 0.784, 20.132], [7.1, 10.052, 21.836], [5.337, 6.173, 23.682], [2.151, 9.673, 19.541], [7.084, 8.944, 25.447], [0.043, 1.8, 18.214], [7.086, 3.695, 25.449], [5.321, 2.066, 19.502], [0.083, 3.694, 25.446], [0.086, 5.062, 23.972], [8.837, 7.647, 25.076], [8.837, 6.174, 23.685], [8.828, 7.379, 19.665], [8.745, 3.418, 21.405], [1.704, 7.308, 16.396], [2.128, 10.206, 16.65], [3.619, 6.733, 16.434], [5.362, 4.873, 19.763], [1.872, 1.788, 19.901], [8.817, 10.098, 19.998], [7.454, 5.299, 15.069], [9.561, 10.267, 10.876], [5.185, 5.996, 16.818], [9.146, 2.833, 16.028], [8.486, 2.839, 13.349], [8.895, 7.594, 17.589], [1.431, 2.958, 18.412], [1.858, 7.878, 13.448], [10.062, 2.942, 14.363], [3.684, 8.785, 13.65], [0.817, 3.97, 17.1], [10.43, 8.801, 17.891], [8.818, 2.271, 17.656], [7.142, 3.248, 17.692], [3.136, 2.927, 17.885], [10.357, 6.141, 18.044], [0.43, 1.332, 14.696], [2.83, 5.079, 16.119], [8.556, 6.462, 14.163], [7.586, 6.036, 17.907], [5.582, 2.266, 17.702], [5.535, 7.374, 19.776], [0.668, 5.61, 16.318], [1.831, 8.774, 17.724], [2.06, 0.871, 15.142], [0.897, 3.403, 12.926], [5.055, 3.455, 16.416], [6.624, 4.908, 16.64], [10.363, 4.919, 14.775], [3.416, 7.515, 18.099]]}, "structure_after_r2SCAN": {"cell_angstrom": [10.5, 10.5, 31.0], "elements": "O O O O O O Si O Si Si Si O O O O O Si Si Si O O O O O O Si Si Si O O O Si O O O O Si O O O O Si O O O O Si Si O O Si Si O O Si O O O O O Si Si Si Si O O O Si O O O Si O O Hf O O Hf Hf Hf O O O Hf O O O O Hf O O O Hf O O Hf O O O O Hf O Hf O O Hf O O O O O O Hf Hf Hf O Hf Hf O O O Hf Hf O Hf O O O Hf O Hf O O O O O O O O Hf Hf O O Hf O O Al O O O O O O O O Ta Al O Ta Ta O O Al O O O O O Al O Al O Ta Ta Al O O Ta O O", "tags": "010001100100101110101101100111011110100001101111011100001100000110101010222211121121122122122121222111221222211122111111122211121211212121222211111111111111111111111111111111111111", "positions_angstrom": [[2.609, 7.785, 8.536], [7.537, 4.488, 11.429], [5.663, 5.964, 8.753], [4.306, 8.141, 6.588], [8.296, 1.01, 6.425], [7.087, 10.535, 15.066], [8.131, 0.292, 11.177], [8.242, 5.737, 7.748], [5.286, 4.387, 8.687], [7.55, 2.99, 11.982], [10.488, 8.053, 6.702], [6.395, 3.799, 7.678], [3.473, 3.021, 11.972], [2.153, 3.563, 5.968], [5.253, 3.702, 10.13], [1.333, 9.863, 9.646], [2.216, 4.053, 11.883], [8.825, 5.439, 6.262], [1.294, 8.239, 9.354], [3.838, 4.085, 8.025], [4.797, 1.146, 10.491], [2.607, 5.571, 12.307], [0.274, 1.742, 6.258], [4.26, 8.154, 14.939], [5.523, 9.632, 13.105], [6.728, 1.001, 6.755], [0.624, 3.317, 6.502], [7.026, 9.637, 13.693], [7.914, 6.659, 10.016], [8.027, 1.896, 10.886], [6.477, 1.127, 8.383], [5.735, 0.242, 9.512], [8.055, 1.02, 17.514], [6.944, 10.051, 10.36], [6.019, 2.612, 12.38], [6.797, 8.0, 7.772], [0.469, 3.623, 9.665], [1.538, 8.068, 6.184], [9.853, 0.628, 8.452], [2.889, 5.972, 6.513], [6.051, 10.086, 6.331], [2.327, 7.14, 11.965], [0.504, 2.044, 10.166], [4.785, 4.361, 5.608], [7.628, 9.086, 17.126], [1.819, 4.197, 10.326], [4.845, 2.602, 11.238], [0.165, 0.492, 9.81], [9.567, 6.902, 5.964], [9.774, 4.601, 10.215], [7.02, 10.591, 16.642], [8.672, 5.569, 10.981], [9.976, 4.324, 5.932], [4.895, 9.647, 8.652], [7.15, 6.618, 8.565], [6.222, 2.207, 5.771], [7.612, 8.181, 13.937], [1.274, 7.396, 10.743], [7.487, 4.775, 5.499], [0.604, 3.731, 8.056], [3.409, 4.463, 6.491], [5.507, 8.925, 7.334], [6.265, 3.812, 6.057], [3.612, 3.761, 15.888], [3.729, 7.971, 11.686], [0.049, 7.833, 8.354], [2.964, 2.634, 15.001], [2.859, 7.511, 6.952], [9.155, 6.291, 12.343], [9.984, 9.557, 6.353], [7.966, 10.522, 12.741], [9.77, 0.587, 6.845], [9.066, 3.911, 23.118], [2.073, 9.162, 23.125], [7.316, 10.575, 23.603], [3.816, 1.516, 25.132], [0.386, 5.029, 21.482], [3.876, 0.992, 19.88], [2.075, 3.633, 21.045], [5.568, 2.662, 24.706], [7.246, 5.048, 21.44], [8.906, 2.414, 19.375], [3.821, 9.207, 25.083], [10.658, 1.174, 19.682], [5.622, 0.843, 17.062], [2.069, 6.44, 23.315], [7.319, 6.766, 25.127], [3.919, 7.818, 21.106], [7.318, 5.325, 23.602], [2.068, 3.912, 23.12], [2.026, 7.294, 19.548], [5.571, 3.909, 23.119], [3.817, 10.574, 23.606], [0.266, 7.73, 21.224], [9.068, 9.16, 23.121], [7.348, 6.312, 19.729], [0.319, 6.766, 25.129], [5.566, 1.188, 23.317], [7.318, 1.517, 25.128], [9.044, 5.063, 19.635], [0.298, 6.208, 19.733], [3.874, 2.488, 21.266], [9.067, 2.663, 24.703], [3.819, 3.957, 25.077], [7.434, 7.745, 21.257], [2.07, 7.911, 24.707], [2.068, 1.189, 23.317], [0.317, 1.517, 25.13], [3.82, 6.764, 25.128], [3.732, 10.306, 21.472], [9.596, 7.257, 15.509], [3.716, 5.052, 21.301], [0.318, 10.576, 23.606], [3.818, 5.325, 23.601], [9.121, 8.919, 21.02], [5.598, 10.343, 19.628], [5.497, 3.754, 20.94], [4.044, 6.626, 19.48], [7.202, 2.514, 21.177], [0.485, 10.275, 21.356], [2.852, 10.586, 13.636], [5.569, 7.912, 24.703], [2.068, 2.662, 24.705], [0.317, 9.208, 25.081], [5.701, 8.9, 21.023], [1.679, 4.584, 19.285], [10.73, 2.518, 21.16], [9.068, 1.186, 23.315], [2.048, 8.808, 21.006], [5.566, 9.16, 23.118], [7.306, 1.052, 19.761], [7.338, 10.309, 21.471], [5.569, 6.437, 23.313], [2.34, 9.96, 19.226], [7.316, 9.208, 25.078], [0.273, 2.113, 17.879], [7.318, 3.959, 25.079], [5.461, 2.342, 19.262], [0.315, 3.959, 25.076], [0.318, 5.327, 23.602], [9.069, 7.912, 24.706], [9.069, 6.439, 23.315], [9.063, 7.626, 19.313], [8.978, 3.678, 21.034], [1.936, 7.535, 16.127], [2.331, 10.47, 16.363], [3.856, 6.981, 16.112], [5.565, 5.133, 19.439], [2.149, 2.08, 19.509], [9.055, 10.388, 19.651], [7.592, 5.528, 14.76], [9.637, 10.329, 10.862], [5.357, 6.169, 16.605], [9.224, 3.326, 15.899], [8.615, 2.892, 13.222], [9.072, 7.837, 17.227], [1.741, 3.204, 18.037], [1.981, 7.886, 13.364], [10.171, 3.155, 14.211], [3.735, 8.976, 13.357], [1.197, 4.188, 16.696], [10.646, 9.008, 17.574], [8.946, 2.573, 17.436], [7.158, 3.491, 17.494], [3.522, 3.192, 17.48], [10.543, 6.333, 17.646], [0.477, 1.552, 14.693], [3.087, 5.34, 15.667], [8.6, 6.776, 13.916], [7.799, 6.284, 17.561], [5.519, 2.591, 17.421], [5.779, 7.632, 19.414], [0.918, 5.836, 15.947], [2.04, 9.018, 17.408], [2.16, 1.082, 14.856], [1.007, 3.472, 12.805], [5.28, 3.666, 15.892], [6.801, 5.084, 16.327], [10.558, 5.14, 14.48], [3.675, 7.805, 17.768]]}, "run_times": ["melt and quench of 2 cells with the learned potential PET-MAD, 64 runs (180 atoms): 3,320 to 6,117 s each on 4 vCPUs (AMD EPYC, Intel Xeon).", "r²SCAN relaxation, 128 runs (180 atoms): 128 to 906 s each on 16 vCPUs (AMD EPYC, Intel Xeon).", "HSE06 single point, 4 runs (180 atoms): 454 to 671 s each on 16 vCPUs (AMD EPYC)."]}